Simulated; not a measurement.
{"formula": "Pt2Te2Se", "space_group": "R-3m", "property": "band gap", "method": {"name": "HSE06, without phonons or spin–orbit coupling, but for the values that name the coupling", "program": "dft", "known_error": "In our tests HSE06 closed several narrow gaps, of up to 0.3 eV, and an optical one of 0.75 eV. A zero can also be false where the real crystal has a lower symmetry."}, "notes": ["The calculation keeps the crystal's symmetry, so it could miss a gap that needs orbitals or charges to order, or atoms to pair."], "structure": {"cell": {"a": 3.923, "c": 51.3}, "sites": [["Pt", "6c", 0, 0, 0.0533], ["Pt", "6c", 0, 0, 0.1521], ["Te", "6c", 0, 0, 0.3602], ["Te", "6c", 0, 0, 0.4607], ["Se", "6c", 0, 0, 0.2551]], "relaxed_in": "r²SCAN+rVV10", "starting_structure": "a calculated one, made by putting other elements into a structure from the Materials Project or the Crystallography Open Database and relaxing it with the learned potential PET-OMat"}, "values": {"band_gap_eV": 0.0, "band_gap_with_spin_orbit_eV": 0.0}, "ground_state": {"method": "r²SCAN+rVV10", "program": "dft", "energy_above_hull_meV_per_atom": 23, "band_gap_eV": 0.0, "band_gap_with_spin_orbit_eV": 0.0, "magnetic_order": "none"}, "notes_on_the_results": {"notes": ["When HSE06 is made self-consistent with spin–orbit coupling, there is still no gap."]}, "run_times": {"this_property": ["HSE06 single point with band energies (10 atoms, 100 k-points, bands at 7 k-points): 56 min on 16 vCPUs (AMD EPYC).", "HSE06 single point (10 atoms, 100 k-points): 36 min on 16 vCPUs (AMD EPYC).", "r²SCAN+SOC single point with band energies (10 atoms, 169 k-points, with a search for the band edges over many further k-points): 54 s on 16 vCPUs (AMD EPYC).", "HSE06+SOC single point with band energies (10 atoms, 100 k-points, bands at 5 k-points): 4.2 min on 32 vCPUs (AMD EPYC).", "r²SCAN single point (10 atoms, 49 k-points): 4 s on 4 vCPUs (Intel Xeon 6975P-C).", "r²SCAN single point (10 atoms, 400 k-points): 18 s on 4 vCPUs (AMD EPYC).", "r²SCAN single point with band energies (10 atoms, 200 k-points, bands at 148 k-points): 13 s on 16 vCPUs (AMD EPYC).", "Together these used 27 vCPU-hours."]}}